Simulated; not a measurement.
{"formula": "Rb4IrO4", "space_group": "C2/m", "property": "effective masses", "method": {"name": "r²SCAN without spin–orbit coupling or phonons, as the bare bands' conductivity masses, averaged over each edge's carriers at 300 K", "program": "Our DFT code and BoltzTraP2 26.3.1"}, "notes": ["A carrier's mass is the harmonic mean over directions.", "The distance to the next band is the least at one k-point, among the states within 0.1 eV of the edge.", "The masses are averaged over magnetic domains.", "Spin–orbit coupling on its heavy atoms can change the masses markedly.", "The moments are held in their order, which a real crystal may have lost at 300 K. Another order, even of nearly the same energy, can halve or double a heavy mass.", "Values are capped at 50 mₑ. A heavier mass is only rough, and the interpolation's noise can make it far too light.", "The remaining notes are on the crystal's structure and ground state.", "The magnetic orders were compared without spin–orbit coupling, which is strong on Ir, and can change which is lowest.", "r²SCAN can choose the wrong magnetic order, or give one to a crystal that really has none."], "caution": "Some of these results are doubtful; see the notes after them.", "values": {"electron_mass_mₑ": 11, "electron_masses_by_direction_mₑ": {"at 8° from c": 5.6, "at 8° from the normal to the bc plane": 17, "along b": 32}, "electron_density_of_states_mass_mₑ": 10, "effective_density_of_conduction_states_at_300_K_per_cm3": 8.4e+20, "distance_to_the_next_conduction_band_of_its_spin_eV": 0.0, "hole_mass_mₑ": 18, "hole_masses_by_direction_mₑ": {"along a": 8.8, "along b": 19, "normal to the ab plane": "over 50"}, "hole_density_of_states_mass_mₑ": 14, "effective_density_of_valence_states_at_300_K_per_cm3": 1.4e+21, "distance_to_the_next_valence_band_of_its_spin_eV": 0.51}, "structure": {"cell": {"a": 9.687, "b": 6.519, "c": 6.38, "beta": 106.66}, "sites": [["Rb", "4i", 0.1904, 0, 0.5906], ["Rb", "4i", 0.3792, 0, 0.1456], ["Ir", "2a", 0, 0, 0], ["O", "8j", 0.1072, 0.2074, 0.1919]], "relaxed_in": "r²SCAN", "starting_structure": "a calculated one, made by putting other elements into a structure from the Materials Project or the Crystallography Open Database and relaxing it with the learned potential PET-OMat"}, "ground_state": {"method": "r²SCAN", "program": "our DFT code", "energy_above_hull_meV_per_atom": 0, "magnetic_order": "antiferromagnetic"}, "notes_on_the_results": {"notes": ["Holes: 8.78 mₑ along a, 19.1 along b and 220 normal to the ab plane, with a harmonic mean of 17.6. Their density-of-states mass, with all bands and valleys, is 14.4 mₑ. At the edge's own wavevector, the next band of its spin lies 0.61 eV lower. Among the states within 0.1 eV of the edge, that vertical distance falls to about 0.51 eV.", "The gap of these bands, 1.01 eV, is well under HSE06's, 2.33, so their edges may be other states than the real ones, or have other shapes.", "The magnetic cell is twice as large as the crystal's primitive cell. That folds the bands, so the next band can be the same one, brought from another wavevector.", "The remaining notes are on the crystal's structure and ground state.", "An estimate puts this formula's other structure higher. It rests on a stored DFT result in ABINIT's r²SCAN, shifted by a fit to the scale of our DFT code's r²SCAN. Only the shift depends on a structure that a learned potential relaxed.", "Without a U, the gap in r²SCAN of a compound with moments on an open d shell can be several times too narrow."], "on_the_method": {"known_error": "We have no test on magnets or on bands as narrow as its electrons' and holes', whose masses depend strongly on the functional, and whose real carriers often hop as small polarons."}}, "run_times": {"this_property": ["Our DFT code, r²SCAN single point with band energies, 5 runs (18 atoms, 120 k-points, spin-polarised): from 18 s (bands at 28 k-points) to 63 s (bands at 320 k-points) on 16 vCPUs, summing to 3.8 min.", "BoltzTraP2, band interpolation and Boltzmann transport (18 atoms, 8 bands, 373 irreducible k-points): 6 s on 4 vCPUs (AMD EPYC).", "Together these used 61 vCPU-minutes."]}}